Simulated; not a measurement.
{"formula": "Fr2LiCeI6", "space_group": "Fm-3m", "property": "effective masses", "method": {"name": "r²SCAN+U without spin–orbit coupling or phonons, as the bare bands' conductivity masses, averaged over each edge's carriers at 300 K", "program": "The DFT code and BoltzTraP2 26.3.1"}, "notes": ["The distance to the next band is the least at one k-point, among the states within 0.1 eV of the edge.", "A density-of-states mass is that of one band with both spins which would hold as many carriers.", "Spin–orbit coupling on its heavy atoms can change the masses markedly.", "The moments are held in their order, which a real crystal may have lost at 300 K. Another order, even of nearly the same energy, can halve or double a heavy mass.", "Values are capped at 50 mₑ. A heavier mass is only rough, and the interpolation's noise can make it far too light.", "These masses can depend strongly on the U, and with the same U two codes differed by a quarter in one of our tests. Real carriers in such a crystal may hop as small polarons, which are left out.", "The remaining notes are on the crystal's structure and ground state.", "Nearly all the compounds of Fr from which the hull is built are copies of like elements' compounds, so a missing competing phase is likelier than usual.", "In our tests on UO₂, CeO₂ and CeF₃, the gap in r²SCAN+U was about 1 to 3 eV too narrow (against the measured gaps in Chen and Kaltsoyannis, J. Phys. Chem. C 126, 11426, 2022; Lukens et al., Chemical Science, 2023; and Itoh et al., Journal of Luminescence, 2009).", "r²SCAN+U can choose the wrong magnetic order, or give one to a crystal that really has none."], "caution": "Some of these results are doubtful; see the notes after them.", "structure": {"cell": {"a": 12.239}, "sites": [["Fr", "8c", 0.25, 0.25, 0.25], ["Li", "4a", 0, 0, 0], ["Ce", "4b", 0.5, 0.5, 0.5], ["I", "24e", 0.2446, 0, 0]], "relaxed_in": "r²SCAN+U (U = 1 eV on Ce)", "starting_structure": "a guess, made by putting other elements into another crystal's structure, with its cell estimated from like compounds, by learned potentials and a fit to DFT's volumes"}, "values": {"electron_mass_mₑ": 31, "electron_density_of_states_mass_mₑ": 16, "effective_density_of_conduction_states_at_300_K_per_cm3": 1.6e+21, "conduction_bottom_at": "L", "distance_to_the_next_conduction_band_of_its_spin_eV": 0.0, "distance_to_the_conduction_bottom_of_the_other_spin_eV": 0.91, "hole_mass_mₑ": "over 50", "hole_density_of_states_mass_mₑ": 19, "effective_density_of_valence_states_at_300_K_per_cm3": 2.1e+21, "valence_top_at": "W", "distance_to_the_next_valence_band_of_its_spin_eV": 0.42, "distance_to_the_valence_top_of_the_other_spin_eV": 0.43}, "ground_state": {"method": "r²SCAN+U", "program": "dft", "energy_above_hull_meV_per_atom": 0, "magnetic_order": "ferromagnetic", "kind_of_order_is_decided_in_this_method": false}, "notes_on_the_results": {"notes": ["The valence band comes within 0.02 eV of its top at L too.", "Holes, whose edge lies at W: 95000 mₑ in all directions. Their band comes within 0.02 eV of that edge at L, where the gap counts as direct. Their density-of-states mass, that of one band with both spins which would hold as many carriers as all their valleys do, is 19.3 mₑ. At the edge's own wavevector, the next band of its spin lies 0.73 eV lower. Among the states within 0.1 eV of the edge, that vertical distance falls to about 0.42 eV. The other spin's edge lies about 0.43 eV lower.", "HSE06 puts the conduction bottom at Γ, so the electrons' masses may differ from these.", "HSE06 puts the valence top at Γ, so the holes' masses may differ from these.", "The gap of these bands, 2.08 eV, is well under HSE06's, 4.06, so their edges may be other states than the real ones, or have other shapes.", "The conduction band may be cerium's 4f, which r²SCAN misplaces.", "A check of the slopes at some points suggests that the interpolation makes the holes about 9% too light.", "The remaining notes are on the crystal's structure and ground state.", "The competing phase LiI in space group P6_3mc has its ions in tetrahedra, and isn't the usual form, which is rock salt.", "The magnetic order is undecided, since the lowest states are too close to rank with confidence. The spins lie 8.7 Å or more apart and hardly couple, so they would be paramagnetic at all but the lowest temperatures."], "on_the_method": {"known_error": "We have no test on magnets or on bands as narrow as its electrons' and holes', whose masses depend strongly on the functional and the U, and whose real carriers often hop as small polarons."}}, "run_times": {"this_property": ["r²SCAN+U single point with band energies, 2 runs (10 atoms, 128 k-points, spin-polarised): 97 s (bands at 10 k-points) and 1.9 min (bands at 1 k-point) on 4 vCPUs (AMD EPYC).", "r²SCAN+U single point with band energies, 3 runs (10 atoms, 128 k-points, spin-polarised): from 55 s (bands at 49 k-points) to 4.1 min (bands at 320 k-points) on 16 vCPUs (Intel Xeon), summing to 8.7 min.", "BoltzTraP2, band interpolation and Boltzmann transport (10 atoms, 10 bands, 35 irreducible k-points): 3 s on 4 vCPUs (AMD EPYC).", "Together these used 2.5 vCPU-hours."]}}